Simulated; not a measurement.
{"film": "amorphous In–Zn oxide (In:Zn = 1:5)", "defect": "one added Cl", "series": "Added Cl atoms in amorphous In–Zn oxide (In:Zn = 1:5), from site to site", "method": "Plane-wave PAW DFT in our DFT code, at the one k-point (¼, ¼, ¼) and at the film's own fixed lattice. r²SCAN found the structures, with the middle of a smooth cutoff at 330 eV in the searches and then at 540 eV. HSE06, DD-PBE0 and HISS are single points at those structures, at 510 eV. DD-PBE0 has 1/ε∞ = 0.253 of exact exchange, by the film's calculated ε∞, and HISS is a double range-separated hybrid. An even number of electrons was relaxed without spin, and then tested for a lower magnetic state in r²SCAN, but not in the hybrids. \"HSE06, relaxed\" is no single point, but has each structure converged again in HSE06. At each charge DFT relaxed starting structures about the site. Where a first round of those gave a form of the wanted sort, with an even number of electrons, a learned potential proposed more. The lowest form of that sort was taken, which needn't be the lowest in the cell. Where hops were searched, it then settled, step by step, into any lower minimum that it reaches with its charge kept, either over less than 0.2 eV or, if that minimum is no hop away, by a way no higher than its lowest hop. The film wasn't annealed about it. Only the ion Cl⁻ was searched, between the film's atoms or in the place of an O that it pushes out. The first starts lay within about 3.5 Å of the chosen O, and were followed wherever they relaxed to. A formation energy has the Fermi level at the same method's conduction edge, counts Cl from ½Cl₂ at rest, and has Kumagai and Oba's correction for a charge's images. The edges are from a 2×2×2 mesh through Γ. Electrons that spread over more than a quarter of the atoms are the band's, and give no value. Atoms' charges and spins, lengths and harmonic wavenumbers are r²SCAN's, the last with all but the defect's own atoms held. A free energy adds the ideal gases, those atoms' modes and an O₂'s spin states, less the chosen O's three modes for each O of the film that those atoms include or replace, and no other change in the film's vibrations or edges. To see whether the glass itself had relaxed, each of r²SCAN's forms was undone and relaxed, which can miss a gain. A form one hop away wasn't, and may include one. It's the end of a hop that was recorded, and others may end lower. In, Ga and Zn count as bonded to O, F or N within 2.65, 2.35 and 2.5 Å, and to Cl within 0.35 more. Two anions are bonded within 2.1 Å, or 2.3 with Cl. A metal's count of O leaves out an added O₂. Its bond to O is broken or made if it passes that length by 0.15 Å on both sides. Coordinates are in Å from the middle of the defect's anions, or from the O that has most of a lone hole, as are a form's distances to the chosen site and to other forms. The film's change leaves out any atom that is added or taken out, with its bonds.", "film's_making": "The film is modelled by 6 cubic, periodic and stoichiometric cells of 150 atoms, with no surface and no hydrogen of their own. A learned potential cooled each from a melt, at 30 K/ps from 1,900 to 700 K, at no pressure. Most compositions were cooled more slowly, but those like this one then tend to crystallise. 2 more of this film's cells were dropped for beginning to crystallise. r²SCAN relaxed the cells to zero pressure, though a cube keeps a shear stress of about 1 GPa, and aged them: it put a vacancy (neutral, and +2) or a proton at each O, or a hydride beside each metal atom, relaxed, undid that and relaxed again, and kept any form that was over 0.04 eV lower with no O–O or metal–metal bond. A wider search can still find lower ones. A sputtered or ALD film isn't made so, and its structure may differ.", "known_errors": "At 30 sites of ten such defects in three compositions, r²SCAN's search was repeated with up to twice the starts and other random shakes. Of their 55 forms, 51 kept their energy within 0.05 eV. The other four differed by 0.3 to 0.5 eV (20 to 35% of r²SCAN's mean gap), two each way, so a search can miss a lower form. In cells four times as large, relaxed again in r²SCAN at the lower cutoff and with no new search, 55 formation energies moved by 0.13 eV, and 39 levels by 0.12 (root mean squares; both about 9% of that gap). Those of charged added O, of two holes and of two trapped electrons moved by up to 0.5. At the same structures, 16 r²SCAN levels differed in VASP by 0.04 eV, and 47 formation energies by 0.08 (root mean squares; 3 and 6% of that gap).", "lab_check": "No energy or level of this defect in an amorphous film was compared with a measurement, so those and their trends with composition are unchecked. In crystals, the enthalpies of making ZnCl₂, GaCl₃ and InCl₃ from their metals' oxides and Cl₂, with O₂ given off, were compared with measured ones, at 298 K and with r²SCAN's harmonic modes. HSE06's were 0.06 eV off for each Cl (a root mean square; 25% of these small enthalpies), within our bar of 0.2 eV, r²SCAN's 28%, DD-PBE0's 24% and HISS's 9%. HSE06's changes between metals were off by 12% of the measured changes, within our bar of 50%. None has dispersion, which would lower these open crystals, so errors may cancel there. HSE06's gap of amorphous InGaZnO₄ is 21% under measured ones, and DD-PBE0's and HISS's are 8 to 9% over.", "cell": {"atoms": "In12 Zn60 O78", "side_Å": 12.18, "film's_density_g/cm³": 5.92}, "site": "cell 5, site 147, an O that was chosen at random, apart from its cell's others", "cell's_gap_eV": {"r²SCAN": 1.04, "HSE06": 2.18, "DD-PBE0": 2.9, "HISS": 3.08, "HSE06, relaxed": 2.22}, "calculated_static_permittivity_in_the_correction": 12.1, "charges": [{"charge": "−1", "starting_structures": "45", "it_is": "a chloride ion", "its_anions": [{"atom": "Cl", "its_metals_(and_how_many_O_each_has)": "Zn at 2.55 Å (4 O), In at 2.55 Å (5 O), Zn at 2.77 Å (4 O), Zn at 2.81 Å (4 O)", "Bader_charge_e": -0.69}], "from_the_chosen_site_Å": 3.66, "film's_change": {"furthest_move": "O by 1.47 Å", "move_over_0.5_Å": "4 O and 3 Zn", "bonds_broken": "1 In–O and 4 Zn–O", "bonds_made": "1 In–O and 4 Zn–O"}, "atoms_within_3.5_Å_xyz": "Cl 0.00 0.00 0.00; Zn -0.37 -2.41 0.76; In -1.56 1.51 -1.35; Zn 0.73 2.56 0.78; Zn 0.41 -0.08 2.78; O 1.96 1.94 -0.62; O 0.11 -2.63 -1.30; O 0.90 -1.87 2.15; O -1.29 2.73 0.65; In 1.73 0.89 -2.41; Zn 3.07 0.49 0.47; O 2.90 -0.61 -1.13; Zn -2.77 -1.25 -1.05; O -1.91 -0.26 -2.57; O -3.18 0.52 -0.10; O -2.31 -2.17 0.61; O -1.58 0.15 2.88; O 1.14 1.77 2.57; Zn -2.86 -0.62 1.61; O -0.02 2.15 -2.68; Zn 2.09 -2.49 -1.21", "its_own_atoms'_wavenumbers_cm⁻¹": [252, 204, 154], "formation_energy_eV": {"r²SCAN": -0.97, "HSE06": -0.86, "DD-PBE0": -1.21, "HISS": -1.62, "HSE06, relaxed": -0.87}, "of_which_the_images'_correction_in_r²SCAN_eV": 0.09, "to_add_for_a_free_energy_eV": {"against": "1 bar of Cl₂"}}], "notes": ["At charge −1, the film doesn't go back once the defect is undone, but in r²SCAN stays 0.10 eV over where it began."], "note_on_the_runs": "A run of rough relaxations has up to four, with the time of all and the steps of the longest.", "run_times": ["rough r²SCAN relaxations of a search, in our DFT code, 14 runs (150 to 151 atoms): 52 to 1,067 s each on 4 vCPUs (AMD EPYC, Intel Xeon).", "relaxations with a learned potential, and not DFT (151 atoms): 7 s on one shared H100.", "r²SCAN relaxation and single point, in our DFT code, 3 runs (150 to 151 atoms): 143 to 206 s each on 8 vCPUs (AMD EPYC, Intel Xeon).", "single points in HSE06, DD-PBE0, HISS, with the search for lower states, in our DFT code (151 atoms): 39 s on one H100.", "HSE06 relaxation and single point, in our DFT code (151 atoms): 28 s on one H100.", "r²SCAN force constants by finite differences, in our DFT code, 2 runs (150 to 151 atoms): 129 to 361 s each on 8 vCPUs (AMD EPYC, Intel Xeon).", "the molecule Cl₂ in each method, with its modes, in our DFT code (2 atoms): 140 s on 8 vCPUs (AMD EPYC).", "rough r²SCAN relaxations of a search, in our DFT code (150 atoms): 45 s on 8 vCPUs (AMD EPYC).", "single points in HSE06, DD-PBE0, HISS, with the search for lower states, in our DFT code (150 atoms): 31 s on one H200.", "HSE06 relaxation and single point, in our DFT code (150 atoms): 16 s on one H200.", "single points in r²SCAN, HSE06, DD-PBE0, HISS, with the search for lower states, in our DFT code (150 atoms): 86 s on one H200.", "single points in HSE06, with the search for lower states, in our DFT code (150 atoms): 28 s on one H200."]}